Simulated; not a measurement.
{"formula": "NH4AlF4", "space_group": "P4_2/mbc", "property": "lattice thermal conductivity", "of": {"temperature_K": 300}, "method": {"name": "the phonons' Boltzmann equation with three-phonon, four-phonon and isotope scattering, and wave-like tunnelling between branches, on forces from r²SCAN+rVV10", "program": "The DFT code, phono3py 4.13 and FourPhonon 1.3, with our own scripts for the force constants", "known_error": "In our tests near 300 K, some in PBEsol, crystals that were too anharmonic for this method or had imaginary modes came out at 0.3 to 4 times the measured value."}, "notes": ["An element's sites are numbered in the order in which the structure lists them.", "Wavevectors q are in the reciprocal axes of the conventional cell.", "The remaining notes are on the crystal's structure and ground state.", "The gap in r²SCAN+rVV10 is typically 20 to 30% too narrow, by our tests."], "caution": "Some of these results are doubtful; see the notes after them.", "structure": {"cell": {"a": 5.016, "c": 12.609}, "sites": [["N", "4b", 0, 0, 0.25], ["H", "16i", 0.0013, 0.1684, 0.2033], ["Al", "4c", 0, 0.5, 0], ["F", "8f", 0, 0.5, 0.1407], ["F", "8h", 0.1958, 0.1962, 0]], "relaxed_in": "r²SCAN+rVV10", "starting_structure": "a measured one from the Crystallography Open Database"}, "values": {"conductivity_W_per_m_K": null}, "ground_state": {"method": "r²SCAN+rVV10", "program": "dft", "energy_above_hull_meV_per_atom": 0, "magnetic_order": "none"}, "notes_on_the_results": {"notes": ["The conductivity isn't settled, since the calculation gives its phonons a mean width of 11.2% of their frequencies, which is too wide for the method, whose limit is 8%. That width may be the method's error, since the crystal has stiff bonds, with phonons up to 3356 cm⁻¹, and where such bonds swing, as in a molecular ion, this method can overstate four-phonon scattering. Without four-phonon scattering, whose calculated rates are unsure once they are so high, the mean width would be 3.5%. The fitted force constants give no imaginary phonon.", "Much of the heat would pass by tunnelling between modes, which this method overestimates in a crystal of weakly bound layers, chains or molecules. The solution itself came to 3.67 W/(m K), as a mean over directions. That and the figures below may be far off, and count as no values. In our tests, crystals that were too anharmonic mostly came out at 0.4 to 0.9 times their measured conductivities, but CuI at 4 times. The force constants were fitted to the forces in 36 randomly displaced supercells, with Born charges found by perturbation theory with r²SCAN.", "By direction, the solution came to 4.52 W/(m K) in the plane of a and b, and 1.97 along c. The lowest isn't settled, since much of it is tunnelling between modes, which this method overestimates across weakly bound layers or chains.", "The heat capacity is 2.87 MJ/(m³ K). In displacements as large as classical thermal motion's, the cubic forces are 15% of the harmonic ones. The strongest bonds set that figure, which says little of a loosely held atom. Over all the modes, most of which carry little heat, the phonons' widths are on average 11.2% of their frequencies, and would be 3.5% without four-phonon scattering. Four-phonon collisions make 19% of the scattering of those that carry the heat.", "Half of the heat is carried by phonons below 109 cm⁻¹, and nine tenths below 453, in a spectrum that reaches 3356 and whose widest gap runs from 1807 to 3245. Half is carried by free paths of over 3.4 nm, in modes that hold 4.7% of the heat capacity. Half is carried by phonons that are faster than 3.2 km/s, and half by those that live longer than 1.1 ps. These medians follow whichever modes still carry the heat, so more scattering can raise them.", "By frequency, in steps of 100 cm⁻¹ from zero, the shares of the heat are 45, 23, 7, 14, 2 and 5%, with 4% above 600. By branch, counted from the lowest at each wavevector, the first 6 carry 5, 3, 4, 13, 6 and 7%, and the other 114 together 62%.", "These are the 8 modes with the largest shares of the heat on this mesh of 147 wavevectors, each with its number of equivalent wavevectors, its frequency, speed and lifetime, and their joint share: branch 4 at q = (1/7, 0, 0), ×4, 51 cm⁻¹, 5.1 km/s, 13 ps, 8.5%; branch 6 at q = (1/7, 0, 0), ×4, 65 cm⁻¹, 6.4 km/s, 3.2 ps, 3.3%; branch 9 at q = (1/7, 0, 1/3), ×8, 79 cm⁻¹, 5.1 km/s, 2.6 ps, 2.9%; branch 7 at q = (0, 0, 1/3), ×2, 56 cm⁻¹, 6.0 km/s, 4.3 ps, 1.9%; branch 1 at q = (1/7, 0, 0), ×4, 29 cm⁻¹, 2.9 km/s, 7.2 ps, 1.6%; branch 9 at q = (1/7, 1/7, 0), ×4, 100 cm⁻¹, 6.4 km/s, 1.6 ps, 1.5%; branch 5 at q = (2/7, 1/7, 1/3), ×16, 92 cm⁻¹, 3.8 km/s, 1.6 ps, 1.5%; branch 3 at q = (1/7, 1/7, 0), ×4, 52 cm⁻¹, 3.7 km/s, 5.1 ps, 1.5%. The modes nearest Γ also stand for the longer waves that the mesh misses, so their shares, and those of the lowest frequencies, depend on the mesh. The four-phonon rates are sampled at random, so the lifetime and share of a mode that is scattered mostly that way can be far off.", "It would be 30% higher without four-phonon scattering, the same with one isotope of each element, and 2% lower by relaxation times, which treat every collision as resisting the flow. Tunnelling between modes gives 27% of it, or 0.99 W/(m K), which is left out of the shares of the heat above. Our own correction for the longest sound waves, which phono3py's mesh samples poorly, gives 8% of the conductivity. In grains of 100 nm, whose walls scatter every phonon, it is 3.41 W/(m K), or 93% as much. That includes 0.99 W/(m K) of tunnelling, which was calculated again with the walls' scattering added to the modes' widths. Of the heat in those grains, tunnelling aside, half is carried below 120 cm⁻¹ and nine tenths below 488, and the lowest three branches carry 12%. Tunnelling isn't calculated again for the mean values without four-phonon scattering and with one isotope of each element, but is held at 0.99 W/(m K).", "By the fitted force constants, the lowest optical mode at Γ is 37 cm⁻¹, with 95% of its kinetic energy on F (53% on F1 and 42% on F2); and the lowest mode of the waves that double the cell, at M, is 25 cm⁻¹, with 90% of its kinetic energy on F (50% on F1 and 40% on F2). Under 40 cm⁻¹ the fit can be off by tens of cm⁻¹, and can hide a weak instability. A mode can be low because its atoms are heavy, so these shares needn't show which atom is held most loosely.", "At 300 K its phonons are strongly damped. Heat then also shifts their frequencies, which is left out, and can change the value by a third or more. The widths and the four-phonon share may be too high, and the conductivity too low, since the crystal has stiff bonds, with phonons up to 3356 cm⁻¹, and where such bonds swing, as in a molecular ion, this method can overstate four-phonon scattering. Hydrogen's zero-point motion is large, and its effect on the force constants is left out. In our test, r²SCAN gave LiH 1.5 times its measured conductivity, and NaH 3 times a pressed pellet's.", "In its harmonic spectrum, by frozen waves, a mode at Γ or on the zone's boundary is too soft, beside the calculation's noise, to be sure of its frequency or that it's real."]}, "run_times": {"this_property": ["Drawing of randomly displaced supercells: 3 s on 4 vCPUs (AMD EPYC).", "r²SCAN+rVV10 single point, 40 runs: from 6 s (120 atoms, 4 k-points) to 30 s (200 atoms, 2×2×2 k-mesh) on 16 vCPUs (AMD EPYC), summing to 8.8 min.", "r²SCAN DFPT permittivity and Born charges with their ground state (40 atoms, 32 k-points, further k-points of its own for the field's response): 14 s on 16 vCPUs (AMD EPYC).", "phono3py and FourPhonon, phonon Boltzmann transport with three-phonon scattering and randomly sampled four-phonon processes, after a fit of force constants to given forces (40 atoms, 147 three-phonon q-points): 9.9 min on 16 vCPUs (AMD EPYC).", "Together these used 5.1 vCPU-hours."]}}